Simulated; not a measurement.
{"formula": "HgS", "space_group": "P3_221", "property": "Pockels effect", "method": {"name": "r²SCAN perturbation theory for χ⁽²⁾, the Raman tensors and the Born charges, and r²SCAN+rVV10 finite displacements for the vibrations at Γ, in a clamped cell at 0 K and at low optical frequency", "program": "The DFT code, with our own scripts for combining those by Veithen, Gonze and Ghosez's formula", "known_error": "In our tests on ten bulk crystals with gaps over 1.5 eV in r²SCAN, a main entry was typically 16% from the measured one and 0.6 to 1.3 times it, but three or four times off against films of AlN and GaN, and other entries were rougher."}, "notes": ["r is in Voigt's notation, with x along a and z along c. Symmetry gives the entries that aren't listed, and all change sign in the inverted crystal.", "Each largest value is over all polarisations of the light and directions of the field. The field's sense, which isn't given, is the one that makes r positive, and its parts' signs follow that.", "A field E changes the refractive index n by −n³rE/2.", "A direction in square brackets is a lattice vector's.", "The tests that give the known error had no compound of Hg.", "The values leave out spin–orbit coupling.", "The remaining notes are on the crystal's structure and ground state.", "The gap in r²SCAN+rVV10 is typically 20 to 30% too narrow, by our tests."], "structure": {"cell": {"a": 4.161, "c": 9.533}, "sites": [["Hg", "3a", 0.277, 0, "2/3"], ["S", "3b", 0.5075, 0, "1/6"]], "relaxed_in": "r²SCAN+rVV10", "starting_structure": "a measured one from the Crystallography Open Database"}, "values": {"largest_r_pm_per_V": 4.99, "largest_n3r_pm_per_V": 95.9, "largest_n3r_over_the_permittivity_along_the_field_pm_per_V": 6.48, "of_the_largest_r": {"light_polarised": "at θ = 76° from z and φ = −30° from x", "field": "along [110]", "electrons_part_pm_per_V": 1.65, "ions_part_pm_per_V": 3.34, "clamped_permittivity_along_the_field": 14.8, "vibrations_that_give_most": [{"frequency_cm-1": 110, "part_pm_per_V": 3.33, "kinetic_energy": "95% on S"}]}, "r_pm_per_V": {"r11": 4.7, "r41": -1.21}, "electrons_parts_pm_per_V": {"r11": 1.75, "r41": 0.0}, "ions_parts_pm_per_V": {"r11": 2.95, "r41": -1.21}, "refractive_indices_for_light_polarised": {"across c": 2.659, "along c": 2.965}}, "measured": ["Measured: refractive index 2.85 (cinnabar, single crystal, at 589 nm, in the basal plane).", "Measured: refractive index 3.15 (at 671 nm, along c).", "Measured: refractive index 2.9 (cinnabar, at 589 nm, in the basal plane).", "Measured: refractive index 3.256 (α, single crystal, at 620 nm, along c, 298 K).", "Measured: refractive index 2.9028 (cinnabar, single crystal, at 620 nm, in the basal plane).", "Measured: refractive index 2.9344 (α, single crystal, at 1600 nm, along c, 298 K)."], "ground_state": {"method": "r²SCAN+rVV10", "program": "dft", "energy_above_hull_meV_per_atom": 0, "magnetic_order": "none"}, "notes_on_the_results": {"notes": ["The electrons' response keeps r²SCAN's own gap, which is about 1.7 eV on its k-mesh, though a mesh can miss the band edges. The cell is clamped, as above its acoustic resonances, so the part that a piezoelectric strain adds is left out.", "The product n³r is largest for about the same light and field as r.", "The ratio of n³r to the clamped permittivity along the field is largest for about the same light and field as r."]}, "run_times": {"this_property": ["r²SCAN DFPT Raman tensors and χ⁽²⁾ with their ground state (6 atoms, 108 k-points, 864-point k-mesh for the field's response in a reduced basis): 27 min on 16 vCPUs (AMD EPYC).", "r²SCAN+rVV10 finite-difference Γ-point phonons with their ground state (6 atoms, 144 k-points): 67 s on 16 vCPUs (AMD EPYC).", "r²SCAN DFPT permittivity and Born charges with their ground state (6 atoms, 144 k-points, 192-point k-mesh for the field's response in a reduced basis): 6.3 min on 4 vCPUs (Intel Xeon).", "Together these used 7.9 vCPU-hours."]}}